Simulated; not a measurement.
{"formula": "AgI", "space_group": "P6_3mc", "property": "the elastic constants, and the bulk, shear and Young's moduli, in HSE06", "method": {"name": "small strains in HSE06, starting from the crystal as relaxed in HSE06", "program": "dft", "run_in": "HSE06", "as_run": ["The DFT code strained the relaxed crystal in HSE06. Its stresses are corrected for a coarse k-mesh by runs of r²SCAN."], "in_general": "The crystal is relaxed in HSE06, with D3 dispersion if its ground state is in HSE06+D3 or has layers, chains or molecules, and strained slightly along each independent direction, in its magnetic order. Each cell's atoms are relaxed on a coarse k-mesh, and r²SCAN's change of stress on a fine one corrects for that, except in magnetic, correlated or nearly gapless insulators. The moduli are Hill's means at 0 K. The DFT code relaxes the crystal and each strained cell's atoms, and gives the stresses. Our own scripts combine them and fit the constants."}, "notes": ["The DFT code strained the relaxed crystal in HSE06. Its stresses are corrected for a coarse k-mesh by runs of r²SCAN."], "values": {"bulk_modulus_in_HSE06_in_GPa": 26, "shear_modulus_in_HSE06_in_GPa": 6, "Young's_modulus_in_HSE06_in_GPa": 16}, "structure": {"cell": {"a": 4.684, "c": 7.644}, "sites": [["Ag", "2b", "1/3", "2/3", 0], ["I", "2b", "1/3", "2/3", 0.375]], "relaxed_in": "HSE06", "starting_structure": "a measured one from the Crystallography Open Database"}, "notes_on_the_results": {"notes": ["Elastic constants in GPa (atoms relaxed under strains of about 1%, x along a and y in the plane of a and b): C₁₁ = 33.3, C₁₂ = 22.6, C₁₃ = 20.1, C₃₃ = 37.9, C₄₄ = 4.9.", "A polycrystal, by Hill's mean: bulk modulus 25.6 GPa, shear modulus 5.7 GPa, Young's modulus 15.9 GPa, Poisson's ratio 0.40.", "Held at the hybrid's lattice and not its own, and with its atoms relaxed, r²SCAN gives a bulk modulus of 26.0 GPa and a shear modulus of 5.4 GPa."]}, "run_times": {"this_calculation": ["r²SCAN relaxation in a fixed cell for the elastic constants, 5 runs (4 atoms, 144 k-points, 3 steps): 11 to 23 s each on 4 vCPUs (AMD EPYC), summing to 78 s.", "HSE06 relaxation in a fixed cell for the elastic constants, 4 runs (4 atoms, 48 k-points, 1 step): 8 to 29 s each on 16 vCPUs, summing to 70 s.", "r²SCAN single point for the elastic constants, 8 runs (4 atoms): from 3 s (48 k-points) to 6 s (144 k-points) on 4 vCPUs, summing to 35 s.", "Together these used 26 vCPU-minutes."]}}